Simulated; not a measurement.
{"formula": "BaSeF6", "space_group": "R-3m", "property": "electronic permittivity and Born charges", "method": {"name": "HSE06 perturbation theory, with the ions held, on the structure from r²SCAN", "program": "dft", "known_error": "In our tests of HSE06 on 19 crystals without moments, the electronic permittivity was typically 2% from the measured one, and at worst 35% too low."}, "notes": ["The indices and the reflectance, at normal incidence, hold well below the gap and above the vibrations, and the polarisability is by Clausius and Mossotti's relation. A single permittivity is a mean over directions, and the single index and the reflectance follow from the mean electronic permittivity. The principal indices are listed lowest first, and the birefringence is their spread.", "Tensors have x along a and y in the plane of a and b, and a Born tensor is that of the atom at its site's listed position, with a row for each direction of the field.", "The remaining notes are on the crystal's structure and ground state.", "The gap of a halide in r²SCAN is typically 25 to 35% too narrow, by our tests."], "caution": "Some of these results are doubtful; see the notes after them.", "structure": {"cell": {"a": 5.311, "c": 15.208}, "sites": [["Ba", "3a", 0, 0, 0], ["Se", "3b", 0, 0, 0.5], ["F", "18h", 0.1667, 0.8333, 0.4225]], "relaxed_in": "r²SCAN", "starting_structure": "a calculated one from the Alexandria database"}, "values": {"electronic_permittivity": 2.52, "refractive_index": 1.59, "principal_refractive_indices": [1.582, 1.582, 1.598], "birefringence": 0.016, "reflectance_below_the_gap": 0.052, "electronic_polarisability_Å3_per_formula_unit": 9.94, "electronic_permittivity_tensor": [[2.5, 0, 0], [0, 2.5, 0], [0, 0, 2.55]], "born_charges_e": [{"site": "Ba", "mean": 2.69, "tensor": [[2.73, 0, 0], [0, 2.73, 0], [0, 0, 2.63]]}, {"site": "Se", "mean": 4.62, "tensor": [[4.37, 0, 0], [0, 4.37, 0], [0, 0, 5.13]]}, {"site": "F", "mean": -1.22, "tensor": [[-1.41, 0.39, 0.94], [0.39, -0.96, -0.54], [0.72, -0.42, -1.29]]}]}, "ground_state": {"method": "r²SCAN", "program": "dft", "energy_above_hull_meV_per_atom": 139, "magnetic_order": "none"}, "notes_on_the_results": {"notes": ["The structure's stability wasn't tested in HSE06. In r²SCAN a vibration at Γ is imaginary, at 159i cm⁻¹.", "The remaining notes are on the crystal's structure and ground state.", "Another structure of this formula, one from Alexandria in space group R-3m too but with its atoms arranged differently, lies 95 meV per atom below the crystal."]}, "run_times": {"this_property": ["HSE06 single point (8 atoms, 25 k-points): 6 s on 16 vCPUs (Intel Xeon).", "HSE06 DFPT permittivity and Born charges with their ground state (8 atoms, 25 k-points, further k-points of its own for the field's response): 26 s on 16 vCPUs (Intel Xeon).", "Together these used 8.5 vCPU-minutes."]}}